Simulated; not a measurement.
{"formula": "Ge(SeO3)2", "space_group": "Pa-3", "property": "point defect", "of": {"defect": "interstitial Li"}, "method": {"name": "r²SCAN supercell at one k-point, searched from several starting structures in PBEsol, corrected for its size, and set against HSE06's band edges", "program": "VASP 6.6.1, with our DFT code for the band edges and the permittivity, and pydefect 0.10.1 for the correction"}, "notes": ["Charges from +1 to −1 were calculated, in a supercell of 72 atoms whose images lie 11.0 Å apart. There, at one mean-value k-point, away from Γ, VASP relaxed seven defect structures with PBEsol, and then, with r²SCAN, the best at each charge that the defect held. A relaxation stops, often at its first step in the second functional, once it is predicted to gain under 4 meV more in the first or 8 meV in the second, and that gain is counted. One that runs out of steps may have up to 50 meV left. The size correction (after Kumagai and Oba) uses a static permittivity of 7.7.", "Only its likeliest places were calculated, so a lower one may have been missed. Only the nearest neighbours are listed, so longer bonds may be left out.", "The remaining notes are on the crystal's structure and ground state.", "The gap in r²SCAN is typically 20 to 30% too narrow, by our tests."], "caution": "Some of these results are doubtful; see the notes after them.", "values": {"stable_charges": null, "transition_levels": null, "formation_energy_with_fermi_level_at_valence_band_top_eV": null, "formation_energy_with_fermi_level_in_mid_gap_eV": null}, "structure": {"cell": {"a": 7.799}, "sites": [["Ge", "4a", 0, 0, 0], ["Se", "8c", 0.3297, 0.3297, 0.3297], ["O", "24d", 0.0279, 0.7384, 0.4699]], "relaxed_in": "r²SCAN", "starting_structure": "a calculated one from the Materials Project"}, "ground_state": {"method": "r²SCAN", "program": "our DFT code", "energy_above_hull_meV_per_atom": 5, "magnetic_order": "none"}, "notes_on_the_results": {"notes": ["The band edges are HSE06's, by our DFT code, 5.1 eV apart. Aligned by the mean electrostatic potential, HSE06's valence-band top lies 0.74 eV below r²SCAN's, and its conduction-band bottom 0.44 eV above r²SCAN's, whose gap is 3.91 eV with the supercell's settings. Unless it is said below, a deep level stays put while those edges move, so its depth changes by that edge's shift.", "The defect's levels aren't settled, since at a charge of −1 the whole cell rearranged. Started from the same rearrangement, the perfect supercell gains nothing that matters in PBEsol, so the rearrangement is the defect's own, and reaches too far for this cell.", "The study goes on without counting those runs of the defect, so none of the numbers below is settled. That leaves no calculated state at a charge of −1, though one there may be stable. It may lie far lower, so any formation energy below may be far too high, and any charge beyond those that were calculated is a guess. As the Fermi level rises through the gap, the defect's charge goes from +1 to 0. (+1/0) lies 3.75 eV above the valence-band top and 1.34 eV below the conduction-band bottom: its electron traps itself on and around one Se (one with 3 O neighbours). That comes from the closed shell's own orbital, counted from the band edge, which avoids the self-interaction that spreads such a carrier. This level moves with that edge, so HSE06's shift is no part of its depth.", "At a charge of +1, it has 6 O at 2.09 Å and 2 Se at 2.48 Å. At a charge of 0 the defect has the trapped electron. 50% of its orbital is on one Se, with 38% in all on three O nearby. The Se's 3 bonds to O, of 1.74 Å, lengthen by between 0.02 and 0.55 Å. The Se moves 0.33 Å relative to those neighbours. Another bond of 1.93 Å, between one Ge and one O, shortens by 0.16 Å.", "Formation energy, not settled: 0.56 eV with the Fermi level in mid-gap (−1.99 eV at the valence-band top and 1.76 eV at the conduction-band bottom), under the conditions of growth that favour the defect most, with a chemical potential, counted from the element at 0 K, of −3.36 eV for Li, in equilibrium with elemental Se, solid GeO₂ from the Materials Project and solid Li₂SeO₃ (structure by analogy). Where the energy is below zero, the defect would form until it had moved the Fermi level.", "At a charge of 0 the defect can capture a hole from the valence-band top, which frees 3.75 eV. Its luminescence isn't settled, since its levels aren't, so these numbers are only for information. The atoms then move, by 4.7 amu^½ Å in mass-weighted distance, and give 1.91 eV to phonons, so the emission peaks at 1.84 eV. Of that relaxation, 0.28 eV is the correction for the cell's size, mostly for the ions' polarisation beyond it. The motion and its forces are only those within the cell. By the forces that set off that motion, the phonons' mean energy is 45 meV, and so the Huang–Rhys factor is 42. That makes the band 0.69 eV wide at half its height in the cold, and 0.83 eV at 300 K. The two states' parabolas cross 0.44 eV up, which is the classical barrier to capture without light. Any error in HSE06's gap passes into these energies.", "At a charge of −1 at least one starting structure didn't settle, or rearranged the whole cell, and is left out.", "These further numbers aren't settled. A state at a charge of −1 isn't counted, since the whole cell rearranged. If it is counted, then by r²SCAN's own states, at +1 and −1, without the trapped one, (+1/−1) lies 0.59 eV below the conduction-band bottom.", "The remaining notes are on the crystal's structure and ground state.", "The crystal lies 5 meV per atom above another structure of this formula, one from the Materials Project in space group P2_1/c."], "on_the_method": {"known_error": "This sort of defect wasn't checked systematically, but donors' levels deeper than 0.1 eV were 0.4 eV from measured ones on average, and anion vacancies' 0.6 eV; formation energies were 0.5 eV off for Schottky and Frenkel pairs, nearly all in halides, and a like calculation of neutral oxygen vacancies was 0.8 eV off."}}, "run_times": {"this_property": ["Our DFT code, r²SCAN single point (36 atoms, 3×3×3 k-mesh): 11 s on 4 vCPUs (AMD EPYC).", "Our DFT code, HSE06 single point with band energies (36 atoms, 3×3×3 k-mesh, bands at 1 k-point): 56 s on 16 vCPUs (AMD EPYC).", "Our DFT code, r²SCAN single point with band energies (36 atoms, 54 k-points, bands at 4 k-points): 21 s on 4 vCPUs (AMD EPYC).", "Our DFT code, r²SCAN DFPT Γ-point phonons, permittivity and Born charges with their ground state (36 atoms, 3×3×3 k-mesh, further k-points of its own for the field's response): 76 s on 16 vCPUs (AMD EPYC).", "pydefect, finite-size charge corrections, 10 runs: 2 to 3 s each on 4 vCPUs (AMD EPYC), summing to 23 s.", "Its runs, timed or not, include those on the perfect crystal, and any on an element, but not those behind its hull of competing phases."]}}